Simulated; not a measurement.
{"formula": "AuIn5", "space_group": "C2/m", "property": "optical response and colour of a metal", "method": {"name": "r²SCAN", "program": "dft", "known_error": "In our tests on 21 metals, its reflectance near 633 nm missed the measured one by 4 percentage points in the median, but by 19 to 28 in copper, TiN and AuAl₂, and in an earlier test by 38 in VN."}, "notes": ["The spectrum is that of independent particles, without local fields or spin–orbit coupling. The free electrons' damping isn't calculated, but taken as 0.1 eV. The transitions between bands are smeared by 0.1 eV, and their lifetimes, which would smooth peaks and dips, are left out.", "A reflectance is a flat surface's at normal incidence, and the colour is that of its mirror reflection in daylight. They and ε are means over polarisations. The film is free-standing and has that mean ε, and the sunlight is AM1.5G. The sphere is far smaller than the wavelength, and a value for a range is a mean over photon energy.", "The lowest plasmon is taken as the first energy at which ε₁ rises through zero with an ε₂ under 2, or under 5 if that zero is sharp. The strongest peak of energy loss can lie far higher. Over 8 eV ε₁ often grazes zero, so the plasmon can be many eV wide, and another zero could have counted. Its energy hasn't been tested against measurement."], "caution": "The crystal's structure or ground state is in some doubt; see the notes after the results.", "structure": {"cell": {"a": 13.646, "b": 3.239, "c": 9.5, "beta": 134.11}, "sites": [["Au", "2a", 0, 0, 0], ["In", "2c", 0, 0, 0.5], ["In", "4i", 0.2823, 0, 0.6697], ["In", "4i", 0.3881, 0, 0.1224]], "relaxed_in": "r²SCAN", "starting_structure": "a calculated one from the Alexandria database"}, "values": {"unscreened_plasma_energy_of_free_electrons_eV": 7.24, "least_unscreened_plasma_energy_over_polarisations_eV": 6.46, "polarisation_of_plasmon_and_onset": "in the direction in which the crystal conducts best", "lowest_plasmon_eV": 11.0, "interband_onset_eV": null, "reflectance_percent": {"450 nm": 84, "550 nm": 85, "633 nm": 84, "650 nm": 84}, "permittivity_at_633_nm": {"ε1": -35, "ε2": 22}, "interband_ε2": {"0.5 eV": 119, "0.75 eV": 91, "1 eV": 63, "1.25 eV": 50, "1.5 eV": 43, "2 eV": 20, "3 eV": 6.0, "5 eV": 2.1}, "plasmonic_quality_−ε1/ε2_at_633_nm": 1.6, "colour_CIELAB": {"L*": 94, "a*": 0, "b*": 0, "C*": 0}, "sunlight_absorbed_by_an_opaque_piece_percent": 16, "daylight_through_a_10_nm_film_percent": 15, "width_of_hyperbolic_range_eV": 0.0, "absorption_of_a_small_sphere_in_water_um2_per_um3": {"400 to 700 nm": 6.2, "700 to 1350 nm": 1.7}, "mean_interband_ε2_from_800_to_2500_nm": 71}, "ground_state": {"method": "r²SCAN", "program": "dft", "energy_above_hull_meV_per_atom": 81, "magnetic_order": "none"}, "notes_on_the_results": {"notes": ["The free electrons' plasma energy is 7.24 eV (8.4 along b, 6.7 at 26° from c and 6.5 at 18° from a). The plasmon is given for light polarised in the direction in which the crystal conducts best. With the transitions between bands, the lowest plasmon lies at 11.00 eV, where that polarisation's ε₁ rises through zero and ε₂, with the free electrons' part, is 0.48.", "For light polarised in the direction in which the crystal conducts best, the ε₂ of the transitions between bands is already over 1 at 0.3 eV, the lowest energy that is looked at, so no onset is given. A clear window, in which it stays under 1 just above the plasmon, is looked for only where the plasmon lies under 5 eV.", "At 633 nm, depending on the polarisation, the reflectance runs from 81 to 90%, a contrast of 9 points.", "The absorption of a small sphere of it in water has no strong, clear peak between 0.5 and 5 eV, but rises to 201 μm² per μm³ by 5 eV. The sphere's plasmon needs ε₁ near −3.5 and a small ε₂.", "The remaining notes are on the crystal's structure and ground state.", "The crystal's relaxation moved far from the starting structure."]}, "run_times": {"this_property": ["r²SCAN single point with independent-particle optics (6 atoms, 480 k-points, 87 bands, k·p interpolation between the k-points): 1.7 min on 4 vCPUs (AMD EPYC)."]}}